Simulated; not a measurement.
{"series": "H between two crystals of W(110)", "what_changes": "its amount", "about": "These values are gathered from the members' own records, and the series may have further members that aren't given here. A pair of members is compared in the methods that have both. The methods disagree on it if two put it in opposite orders, each by more than any stated margin, and it's otherwise too close to tell if one is within that margin. Signs are counted likewise. A percentage is null where the mean size is within the margin. Agreement between methods doesn't show that they're right.", "quantities": [{"quantity": "the specific resistance at 300 K, in fΩ m²", "methods_and_checks": ["Landauer transmission at zero bias between perfect leads, by plane-wave DFT, with every method on one structure. The value is 1/G − (1/G₁ + 1/G₂)/2, where G₁ and G₂ are the ballistic conductances of the two leads alone. A join with foreign atoms is in the lowest form that was found with the conductors' faces free to rearrange, and not as a process would leave it. Leads of one conductor are aligned or twinned, so their clean join has no ordinary grain boundary and little or no resistance, whereas two conductors' has its own. Its values can differ twofold between nearly tied forms, or between repeats. This method missed its lab check. On sharp joins of 27 pairs of elemental metals, the main method differed from the resistances measured in cold, mostly sputtered multilayers by a factor of 1.8 on average, with 16 too high, and several off by over threefold. A magnet counted by a quarter of the sum of its two spins' resistances. Without the 4 pairs that mix most in those samples the mean factor was 1.6. Where two pairs' measurements differ by over 75%, it ordered them rightly 83% of the time. Through a layer of h-BN it was many orders of magnitude under the one measurement, whose transferred sheet may not have been in clean contact. We found no usable measurement for a conducting liner, a residue or a compound's join."], "members": [{"member": "about 3 H atoms per nm²", "note": "It has 3.5 per nm². From the bottom up, the repeat's layers of atoms around the H are 8 W / 8 W / 1 H / 8 W / 1 H / 8 W / 8 W, with 2.2, 0.6, 1.7, 0.6, 1.7 and 2.2 Å between their mean heights. The plane there that the fewest bonds between the leads' atoms cross has 100% as many as in the lower crystal, counting a bond as fading from 2.83 to 3.16 Å. Other forms, in r²SCAN: 0.196 (0.01 J/m² higher) and 0.196 (0.01 J/m² higher).", "r²SCAN": 0.193, "PBEsol": 0.18, "LAK": 0.202, "PBEsol+SOC": 0.225}, {"member": "about 7.5 H atoms per nm²", "note": "It has 7.0 per nm². From the bottom up, the repeat's layers of atoms around the H are 8 W / 8 W / 7 W + 2 H / 2 H / 8 W / 8 W, with 2.2, 2.2, 0.7, 1.6 and 2.2 Å between their mean heights. The plane there that the fewest bonds between the leads' atoms cross has 88% as many as in the lower crystal, counting a bond as fading from 2.83 to 3.16 Å. Other forms, in r²SCAN: 0.475 (0.01 J/m² higher) and 0.485 (0.01 J/m² higher).", "r²SCAN": 0.491, "PBEsol": 0.412, "LAK": 0.587, "PBEsol+SOC": 0.55}, {"member": "about 12 H atoms per nm²", "note": "It has 12.3 per nm². From the bottom up, the repeat's layers of atoms around the H are 8 W / 8 W / 1 H / 7 W + 3 H (over 0.7 Å) / 3 H / 8 W / 8 W, with 2.2, 0.8, 1.4, 0.9, 1.5 and 2.2 Å between their mean heights. The plane there that the fewest bonds between the leads' atoms cross has 88% as many as in the lower crystal, counting a bond as fading from 2.83 to 3.16 Å. Other forms, in r²SCAN: 0.49 (0.04 J/m² higher) and 0.494 (0.05 J/m² higher).", "r²SCAN": 0.471, "PBEsol": 0.433, "LAK": 0.487, "PBEsol+SOC": 0.534}], "agreement": {"margin": 0.02, "all methods": {"on_each_member's_sign": {"agree": 3, "disagree": 0}, "on_each_pair's_order": {"agree": 2, "disagree": 1}}, "PBEsol against r²SCAN": {"on_each_member's_sign": {"agree": 3, "disagree": 0}, "on_each_pair's_order": {"agree": 2, "disagree": 0, "too_close_to_tell": 1}, "mean_difference": -0.0433, "mean_absolute_difference_as_percent_of_the_mean_size": 11.3, "mean_absolute_difference_in_changes_between_members_as_percent_of_their_mean_size": 22.1}, "LAK against r²SCAN": {"on_each_member's_sign": {"agree": 3, "disagree": 0}, "on_each_pair's_order": {"agree": 2, "disagree": 0, "too_close_to_tell": 1}, "mean_difference": 0.0403, "mean_absolute_difference_as_percent_of_the_mean_size": 10.5, "mean_absolute_difference_in_changes_between_members_as_percent_of_their_mean_size": 29.2}, "PBEsol+SOC against r²SCAN": {"on_each_member's_sign": {"agree": 3, "disagree": 0}, "on_each_pair's_order": {"agree": 2, "disagree": 0, "too_close_to_tell": 1}, "mean_difference": 0.0513, "mean_absolute_difference_as_percent_of_the_mean_size": 13.3, "mean_absolute_difference_in_changes_between_members_as_percent_of_their_mean_size": 10.4}}}, {"quantity": "the least work of separation that was found, with the foreign atoms free to take either face, in J/m²", "methods_and_checks": ["Plane-wave DFT, at 0 K, with the other methods as single points. A join with foreign atoms is in the lowest form that was found with the conductors' faces free to rearrange, and not as a process would leave it. Leads of one conductor are aligned or twinned, so their clean join has no ordinary grain boundary and little or no resistance, whereas two conductors' has its own. Its values can differ twofold between nearly tied forms, or between repeats. The work of separation is the least that was found for a cut at the join, with the foreign atoms free to take any place on either face, so a fast crack may need more. The leads' atoms only relax after each such move, though that can rebuild a face. None comes from or goes to the bulk on parting, so the faces keep any vacancies of the join. Works of adhesion missed our lab check, on 12 similar pairs, nearly all with Cu. Clean cells at 0 K differed from the measurements, most of which were made hot, by 99% of their size on average (10 too high)."], "members": [{"member": "about 3 H atoms per nm²", "note": "It has 3.5 per nm². From the bottom up, the repeat's layers of atoms around the H are 8 W / 8 W / 1 H / 8 W / 1 H / 8 W / 8 W, with 2.2, 0.6, 1.7, 0.6, 1.7 and 2.2 Å between their mean heights. The plane there that the fewest bonds between the leads' atoms cross has 100% as many as in the lower crystal, counting a bond as fading from 2.83 to 3.16 Å.", "r²SCAN": 6.1, "PBEsol": 6.21, "RPBE": 5.29}, {"member": "about 7.5 H atoms per nm²", "note": "It has 7.0 per nm². From the bottom up, the repeat's layers of atoms around the H are 8 W / 8 W / 7 W + 2 H / 2 H / 8 W / 8 W, with 2.2, 2.2, 0.7, 1.6 and 2.2 Å between their mean heights. The plane there that the fewest bonds between the leads' atoms cross has 88% as many as in the lower crystal, counting a bond as fading from 2.83 to 3.16 Å.", "r²SCAN": 5.79, "PBEsol": 6.0, "RPBE": 5.01}, {"member": "about 12 H atoms per nm²", "note": "It has 12.3 per nm². From the bottom up, the repeat's layers of atoms around the H are 8 W / 8 W / 1 H / 7 W + 3 H (over 0.7 Å) / 3 H / 8 W / 8 W, with 2.2, 0.8, 1.4, 0.9, 1.5 and 2.2 Å between their mean heights. The plane there that the fewest bonds between the leads' atoms cross has 88% as many as in the lower crystal, counting a bond as fading from 2.83 to 3.16 Å.", "r²SCAN": 4.8, "PBEsol": 5.06, "RPBE": 4.07}], "agreement": {"margin": 0.05, "all methods": {"on_each_member's_sign": {"agree": 3, "disagree": 0}, "on_each_pair's_order": {"agree": 3, "disagree": 0}}, "PBEsol against r²SCAN": {"on_each_member's_sign": {"agree": 3, "disagree": 0}, "on_each_pair's_order": {"agree": 3, "disagree": 0}, "mean_difference": 0.193, "mean_absolute_difference_as_percent_of_the_mean_size": 3.5, "mean_absolute_difference_in_changes_between_members_as_percent_of_their_mean_size": 11.5}, "RPBE against r²SCAN": {"on_each_member's_sign": {"agree": 3, "disagree": 0}, "on_each_pair's_order": {"agree": 3, "disagree": 0}, "mean_difference": -0.773, "mean_absolute_difference_as_percent_of_the_mean_size": 13.9, "mean_absolute_difference_in_changes_between_members_as_percent_of_their_mean_size": 6.2}}}]}